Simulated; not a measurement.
{"formula": "In14GaBi", "space_group": "P4/mmm", "property": "optical response and colour of a metal", "method": {"name": "r²SCAN", "program": "dft", "known_error": "In our tests on 21 metals, its reflectance near 633 nm missed the measured one by 4 percentage points in the median, but by 19 to 28 in copper, TiN and AuAl₂, and in an earlier test by 38 in VN."}, "notes": ["The spectrum is that of independent particles, without local fields or spin–orbit coupling. The free electrons' damping isn't calculated, but taken as 0.1 eV. The transitions between bands are smeared by 0.1 eV, and their lifetimes, which would smooth peaks and dips, are left out.", "A reflectance is a flat surface's at normal incidence, and the colour is that of its mirror reflection in daylight. They and ε are means over polarisations. The film is free-standing and has that mean ε, and the sunlight is AM1.5G. The sphere is far smaller than the wavelength, and a value for a range is a mean over photon energy.", "The lowest plasmon is taken as the first energy at which ε₁ rises through zero with an ε₂ under 2, or under 5 if that zero is sharp. The strongest peak of energy loss can lie far higher. Over 8 eV ε₁ often grazes zero, so the plasmon can be many eV wide, and another zero could have counted. Its energy hasn't been tested against measurement."], "structure": {"cell": {"a": 6.884, "c": 8.9}, "sites": [["In", "1a", 0, 0, 0], ["In", "1c", 0.5, 0.5, 0], ["In", "2e", 0, 0.5, 0.5], ["In", "2f", 0, 0.5, 0], ["In", "8r", 0.2428, 0.2428, 0.2516], ["Ga", "1b", 0, 0, 0.5], ["Bi", "1d", 0.5, 0.5, 0.5]], "relaxed_in": "r²SCAN", "starting_structure": "a calculated one from the Alexandria database"}, "values": {"unscreened_plasma_energy_of_free_electrons_eV": 7.41, "least_unscreened_plasma_energy_over_polarisations_eV": 7.23, "polarisation_of_plasmon_and_onset": "none, as they are those of the mean ε", "lowest_plasmon_eV": 11.19, "interband_onset_eV": null, "reflectance_percent": {"450 nm": 87, "550 nm": 88, "633 nm": 87, "650 nm": 87}, "permittivity_at_633_nm": {"ε1": -39, "ε2": 20}, "interband_ε2": {"0.5 eV": 222, "0.75 eV": 80, "1 eV": 45, "1.25 eV": 38, "1.5 eV": 30, "2 eV": 19, "3 eV": 5.8, "5 eV": 1.2}, "plasmonic_quality_−ε1/ε2_at_633_nm": 1.9, "colour_CIELAB": {"L*": 95, "a*": -1, "b*": 0, "C*": 1}, "sunlight_absorbed_by_an_opaque_piece_percent": 11, "daylight_through_a_10_nm_film_percent": 14, "width_of_hyperbolic_range_eV": 0.0, "absorption_of_a_small_sphere_in_water_um2_per_um3": {"400 to 700 nm": 4.4, "700 to 1350 nm": 1.1}, "mean_interband_ε2_from_800_to_2500_nm": 66}, "ground_state": {"method": "r²SCAN", "program": "dft", "energy_above_hull_meV_per_atom": 60, "magnetic_order": "none"}, "notes_on_the_results": {"notes": ["The free electrons' plasma energy is 7.41 eV (7.5 across c and 7.2 along c). With the transitions between bands, the lowest plasmon lies at 11.19 eV, where the mean ε₁ rises through zero and ε₂, with the free electrons' part, is 0.10.", "The mean ε₂ of the transitions between bands is already over 1 at 0.3 eV, the lowest energy that is looked at, so no onset is given. A clear window, in which it stays under 1 just above the plasmon, is looked for only where the plasmon lies under 5 eV.", "At 633 nm, depending on the polarisation, it reflects 88% across c and 84% along c, a contrast of 3 points by the unrounded values.", "The absorption of a small sphere of it in water has no strong, clear peak between 0.5 and 5 eV, but rises to 74 μm² per μm³ by 5 eV. The sphere's plasmon needs ε₁ near −3.5 and a small ε₂."]}, "run_times": {"this_property": ["r²SCAN single point with independent-particle optics (16 atoms, 150 k-points, 75-point k-mesh for the optics, 225 bands, k·p interpolation between the k-points): 2.8 min on 4 vCPUs (Intel Xeon)."]}}